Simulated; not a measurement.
{"formula": "Cr2AlC", "space_group": "P6_3/mmc", "property": "relaxed structure and ground state", "method": {"name": "r²SCAN+D3", "program": "dft", "in_general": "The crystal is relaxed with density functional theory in a plane-wave PAW code, using r²SCAN+D3, with spin. That is r²SCAN, a meta-GGA functional, with the D3(BJ) correction for dispersion forces. DFT starts from a learned potential's guess (PET-MAD or PET-OMat) where that lies near the starting structure, and from the starting structure too where the guess goes far. A few collinear magnetic orders are tried wherever a moment survives, and the relaxation keeps the starting symmetry unless such an order lowers it. All this is at 0 K, for perfectly ordered crystals, without zero-point energy, spin–orbit coupling or a Hubbard U. D3 adds an attraction between pairs of atoms, whose strength goes by their elements and their numbers of neighbours. It is used with Becke–Johnson damping and without its three-body term. D4 has one, but its pair terms differ too, since they depend on charges and have other fitted numbers. In the binding between layers, chains or molecules, that difference outweighed the triples in about half of 38 crystals that we compared. For some elements the pairs' strength can change abruptly with the number of neighbours, which put steps of up to 75 meV per atom in the energies of their measured crystals as we scaled the cells. Such steps turned up with Cr, Mn, Fe, Co, Ni, Ge, Mo, Tc, Ru, Pd, In, Sn, W, Re, Tl and Pb, though seldom with some of them.", "caveats": ["In our tests, without D3, r²SCAN made most magnetic metals' net moments too large, a few by over half. A weak moment can be several times too large, and even a large one may not be real.", "r²SCAN puts the magnetic metals Cr, Fe and Co too low in energy beside many of their compounds, so one that has been made can seem unstable, most of all where that element is among its competing phases. In our tests, the formation energies of CoSb, Co₂P, Zr₂Co, HfCo₂, FeGe, FeSi and Cr₃Si lay about 0.1 to 0.2 eV per atom above measured ones, but those of Pt's alloys with Cr or Fe (CrPt₃, FePt, FePt₃ and Fe₃Pt) lay about as far below."]}, "notes": ["r²SCAN puts the magnetic metals Cr, Fe and Co too low in energy beside many of their compounds, so one that has been made can seem unstable, most of all where that element is among its competing phases. In our tests, the formation energies of CoSb, Co₂P, Zr₂Co, HfCo₂, FeGe, FeSi and Cr₃Si lay about 0.1 to 0.2 eV per atom above measured ones, but those of Pt's alloys with Cr or Fe (CrPt₃, FePt, FePt₃ and Fe₃Pt) lay about as far below.", "In our tests, without D3, r²SCAN made most magnetic metals' net moments too large, a few by over half. A weak moment can be several times too large, and even a large one may not be real.", "The dispersion term of r²SCAN+D3 can change abruptly with an atom's number of neighbours. As we scaled measured crystals' cells, this put steps of up to 53 meV per atom in the energies of some with Cr. We didn't check this crystal or its elements' references for such a step. One could make its cell and energy wrong."], "caution": "Some of these results are doubtful; see the notes after them.", "values": {"volume_Å3_per_atom": 11.09, "density_g_per_cm3": 5.35, "formation_energy_eV_per_atom": -0.142, "band_gap_eV": 0.0, "magnetic_order": "antiferromagnetic", "net_spin_moment_μB_per_formula_unit": 0.0, "largest_atomic_spin_moment_μB": 1.28}, "structure": {"cell": {"a": 2.837, "c": 12.734}, "sites": [["Cr", "4f", "1/3", "2/3", 0.5861], ["Al", "2c", "1/3", "2/3", 0.25], ["C", "2a", 0, 0, 0]], "relaxed_in": "r²SCAN+D3", "starting_structure": "a calculated one from the Materials Project", "before_relaxation": {"space_group": "P6_3/mmc", "cell": {"a": 2.825, "c": 12.601}, "sites": [["Cr", "4f", "1/3", "2/3", 0.5851], ["Al", "2c", "1/3", "2/3", 0.25], ["C", "2a", 0, 0, 0]]}}, "notes_on_the_results": {"notes": ["Relaxed Cr₂AlC: space group P6_3/mmc, 8 atoms in the primitive cell, 11.09 Å³ per atom, 5.35 g/cm³", "Neighbours: Cr has 3 C at 1.97 Å, 3 Al at 2.65 Å and 9 Cr (3 at 2.74 and 6 at 2.84 Å). Al has 6 Cr at 2.65 Å and 6 Al at 2.84 Å [anticuboctahedron]. C has 6 Cr at 1.97 Å [CCr₆ octahedron].", "Formation energy: −0.142 eV per atom, from antiferromagnetic bcc Cr (space group Im-3m), fcc Al (space group Fm-3m) and graphite (space group P6_3/mmc).", "Magnetism: antiferromagnetic, with no net moment. Spins are opposed in 2/3 of the Cr–Cr pairs at 2.74 Å and in 2/3 at 2.84 Å. The spins form alternating (110) layers, 1.4 Å apart. The moments within atomic spheres, whose radii are about 0.4 of each atom's shortest bond and so grow with it, are Cr ±1.28, C ±0.09 μB.", "This is the lowest state found from 15 collinear starts. On the structure relaxed from parallel spins, rougher runs with fewer k-points give the states these energies in meV per Cr, by the share of Cr–Cr pairs that are opposed: this order (2/3 at 2.70 Å and none at 4.18 Å), −55; 1/3 at 2.70 Å and none at 4.18 Å (0.9 μB on Cr), −30; parallel (0.6 to 1.0 μB on Cr), −0.4; parallel (0.8 μB on Cr), 0; all at 2.70 Å and none at 4.18 Å (1.0 μB on Cr), +15.3. With each relaxed and with the full k-points, this state lies 68 meV per Cr below the state that is the list's zero. The list leaves out further states, from +39 up.", "This order shifts atoms by up to 0.04 Å, which is averaged out in the structure above.", "Band gap (r²SCAN+D3): none, so it is a metal. The density of states at the Fermi level, averaged over about 0.1 eV, is 0.44 per eV per atom."]}, "run_times": {"this_calculation": ["r²SCAN+D3 single point, 11 runs (8 atoms): from 8 s (441 k-points, light settings) to 29 s (1,296 k-points, spin-polarised) on 4 vCPUs (Intel Xeon), summing to 2.8 min.", "r²SCAN+D3 single point, 8 runs (16 atoms, spin-polarised): from 5 s (294 k-points, light settings) to 14 s (504 k-points) on 16 vCPUs (AMD EPYC), summing to 65 s.", "r²SCAN+D3 relaxation, 7 runs (spin-polarised): from 6 s (8 atoms, 507 k-points, 5 steps) to 24 s (16 atoms, 216 k-points, 6 steps) on 16 vCPUs, summing to 77 s.", "r²SCAN+D3 single point, 3 runs (8 atoms, 441 k-points, spin-polarised, light settings): 35 s to 3.7 min each on 4 vCPUs (Intel Xeon), summing to 7.8 min.", "r²SCAN+D3 single point with band energies (16 atoms, 504 k-points, bands at 222 k-points, spin-polarised): 95 s on 16 vCPUs (Intel Xeon).", "s-dftd3, D3 dispersion energies at several volumes (8 atoms): 1 s on 4 vCPUs (Intel Xeon).", "Together these used 1.8 vCPU-hours."]}}